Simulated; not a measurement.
{"formula": "Mo3S3Br", "space_group": "R-3", "property": "plasma frequency and Fermi velocity", "method": {"name": "r²SCAN", "program": "The DFT code and BoltzTraP2 26.3.1", "known_error": "In our tests on 28 metals, its plasma frequencies missed the measured ones by 13% in the median and were mostly too high, most of all in the magnets Fe and FeSn, at 1.7 and 2.6 times the measured."}, "notes": ["BoltzTraP2 interpolated the bands from 368 irreducible k-points. The sums over the Fermi surface are at 300 K, without spin–orbit coupling. The plasma frequency is Drude's, unscreened. All electrons are taken to have one mean free path λ, which isn't calculated. Correlations that make electrons heavier are left out."], "structure": {"cell": {"a": 9.606, "c": 10.452}, "sites": [["Mo", "18f", 0.0127, 0.1689, 0.3942], ["S", "18f", 0.0271, 0.3892, 0.2574], ["Br", "6c", 0, 0, 0.1901]], "relaxed_in": "r²SCAN", "starting_structure": "a measured one from the Crystallography Open Database"}, "values": {"plasma_frequency_eV": 1.53, "rms_fermi_velocity_1e5_m_per_s": 1.68, "resistivity_times_mean_free_path_1e-16_ohm_m2": 38.5, "lowest_plasma_frequency_eV": 1.43, "highest_plasma_frequency_eV": 1.57, "resistivity_times_mean_free_path_along_best_axis_1e-16_ohm_m2": 36.8, "resistivity_times_mean_free_path_along_worst_axis_1e-16_ohm_m2": 42.6}, "ground_state": {"method": "r²SCAN", "program": "dft", "energy_above_hull_meV_per_atom": 11, "magnetic_order": "none"}, "notes_on_the_results": {"notes": ["The plasma frequency is 1.57 eV in the ab plane and 1.43 along c, with a root mean square of 1.53. On their own k-mesh, these sums have 0.63 states per eV and atom at the Fermi level.", "The resistivity times λ is 36.8 × 10⁻¹⁶ Ω m² in the ab plane and 42.6 along c, with a harmonic mean of 38.5."]}, "run_times": {"this_property": ["r²SCAN single point with band energies, 2 runs (14 atoms, 160 k-points): 24 s (bands at 50 k-points) and 44 s (bands at 156 k-points) on 4 vCPUs (AMD EPYC).", "r²SCAN single point with band energies, 3 runs (14 atoms, 160 k-points): from 19 s (bands at 368 k-points) to 28 s (bands at 320 k-points) on 16 vCPUs, summing to 74 s.", "BoltzTraP2, band interpolation and Boltzmann transport, 3 runs (14 atoms, 5 bands): from 3 s (50 irreducible k-points) to 4 s (368 irreducible k-points) on 4 vCPUs (AMD EPYC), summing to 11 s.", "Together these used 25 vCPU-minutes."]}}